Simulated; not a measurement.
{"formula": "HfHSeBr", "space_group": "R3m", "property": "refractive index and optical absorption", "method": {"name": "r²SCAN+rVV10 by independent particles, moved to HSE06's gap, without excitons, local fields, phonons or spin–orbit coupling", "program": "dft", "known_error": "In our tests on 54 crystals with direct gaps over 1.2 eV, it missed the refractive index measured below the gap by 3% on average, while Abbe numbers were about a quarter too high, and absorption near the edge was often only half the measured."}, "notes": ["Local fields would lower the index and the absorption most for light polarised perpendicular to its layers. In our tests on four layered semiconductors, that index less the one within the layers was 0.2 to 0.6 too high, so a large birefringence may be half the real one, and a small one many times too small or of the wrong sign.", "The onsets share the error of HSE06's gap. In our tests on 150 semiconductors to which it gave 1 to 4 eV, HSE06 missed the measured gap by 0.3 eV on average, and was up to about 1 eV too narrow in ionic ones.", "Coordinates of k are in the reciprocal axes of the conventional cell.", "The remaining notes are on the crystal's structure and ground state.", "The gap in r²SCAN+rVV10 is typically 20 to 30% too narrow, by our tests.", "With spin–orbit coupling a gap in r²SCAN+rVV10 is usually too narrow, so it needn't be nearer the real one than the gap without."], "caution": "Some of these results are doubtful; see the notes after them.", "structure": {"cell": {"a": 3.561, "c": 20.461}, "sites": [["Hf", "3a", 0, 0, 0], ["H", "3a", 0, 0, 0.3385], ["Se", "3a", 0, 0, 0.5835], ["Br", "3a", 0, 0, 0.7606]], "relaxed_in": "r²SCAN+rVV10", "starting_structure": "a calculated one from the Alexandria database"}, "values": {"refractive_index_at_long_wavelengths": 2.66, "electronic_permittivity": 7.05, "refractive_index_at_589_nm": 2.86, "refractive_index_at_589_nm_by_polarisation": {"across c": 2.95, "along c": 2.65}, "birefringence_at_long_wavelengths": 0.208, "birefringence_at_589_nm": 0.303, "abbe_number": 9.2, "onset_of_direct_absorption_at_1_per_μm_eV": 3.01, "onset_above_band_gap_eV": 0.32, "onset_of_direct_absorption_at_10_per_μm_eV": 3.07, "direct_absorption_at_589_nm_per_μm": 0, "efficiency_of_an_ideal_solar_cell_0.5_μm_thick_by_direct_absorption_percent": 3.9}, "ground_state": {"method": "r²SCAN+rVV10", "program": "dft", "energy_above_hull_meV_per_atom": 0, "magnetic_order": "none"}, "notes_on_the_results": {"notes": ["Every transition is moved up by 0.50 eV, which makes the least direct gap 3.01 eV, as in HSE06. The band gap in HSE06 is 2.69 eV, and without phonons nothing is absorbed between the two.", "The transition across r²SCAN+rVV10's least direct gap, at a point near k = (0.14, 0, 0.32), is allowed: its Kane energy 2|p|²/m is 1.62 eV, as a mean over polarisations (1.9 across c and 1.1 along c).", "Up to 10 eV, the mean ε₂, smoothed by 0.1 eV, has peaks of 4.8 at 3.3 eV, 8.7 at 4.8 eV, 9.9 at 5.4 eV and 12 at 6.6 eV.", "Sunlight (AM1.5G) offers 4.1 mA/cm² above the band gap of 2.69 eV, of which a film 500 nm thick on a mirror, with no reflection at its front, absorbs 1.8 by direct transitions. With only the radiative loss of a perfect absorber with that gap, a film's efficiency would be 3.9%. With so indirect a gap a real film also absorbs with a phonon's help, as silicon does, and could be far more efficient.", "Spin–orbit coupling, which is left out, narrows the least direct gap by 0.16 eV, and may move the onsets by as much."]}, "run_times": {"this_property": ["HSE06 single point with band energies (4 atoms, 196 k-points, bands at 4 k-points): 28 s on 16 vCPUs (Intel Xeon).", "r²SCAN+rVV10 single point with independent-particle optics (4 atoms, 256 k-points, 46 bands, k·p interpolation between the k-points): 17 s on 4 vCPUs (Intel Xeon).", "r²SCAN+rVV10 single point with independent-particle optics (4 atoms, 256 k-points, 1 k-point for the optics, 13 empty bands): 15 s on 4 vCPUs (Intel Xeon).", "Together these used 9.6 vCPU-minutes."]}}